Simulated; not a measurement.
{"formula": "Pd3AgAu4", "space_group": "I4/mmm", "property": "Bader charges", "method": {"name": "r²SCAN, with Bader's analysis of the density", "program": "our DFT code", "known_error": "In our tests on over 100 crystals, our DFT code's and VASP's mean charges of an element differed by 0.01 e in the median, and by about 0.3 e at most, in perchlorates, where our DFT code's match a calculation with all the electrons."}, "notes": ["A Bader charge is not an oxidation state: in a salt it's usually smaller, and in an alloy it also counts how the atoms share the space.", "Our own script averages the atoms' charges, and gives any maximum of the density on a bond between two like atoms of a non-metal or metalloid to those atoms.", "Electrons between the atoms, as in an electride, count as an atom's unless the density has a maximum there.", "The values leave out spin–orbit coupling."], "structure": {"cell": {"a": 4.061, "c": 15.941}, "sites": [["Pd", "2a", 0, 0, 0], ["Pd", "4e", 0, 0, 0.2498], ["Ag", "2b", 0, 0, 0.5], ["Au", "8g", 0, 0.5, 0.1267]], "relaxed_in": "r²SCAN", "starting_structure": "a calculated one from the Open Quantum Materials Database"}, "values": {"mean_charges_e": {"Pd": 0.05, "Ag": 0.27, "Au": -0.1}, "mean_basin_volumes_Å3": {"Pd": 15.4, "Ag": 14.9, "Au": 17.6}}, "ground_state": {"method": "r²SCAN", "program": "our DFT code", "energy_above_hull_meV_per_atom": 4, "magnetic_order": "none"}, "run_times": {"this_property": ["Our DFT code, r²SCAN single point with Bader charges (8 atoms, 675 k-points): 23 s on 4 vCPUs (AMD EPYC)."]}}